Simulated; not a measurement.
{"formula": "Yb2PtWO6", "space_group": "C2/m", "property": "a calculation that gave no result", "of": {"calculation": "relaxation and ground state"}, "method": {"name": "r²SCAN+U (U = 3 eV on W)", "program": "dft"}, "structure": {"cell": {"a": 10.369, "b": 5.374, "c": 4.934, "beta": 110.36}, "sites": [["Yb", "4i", 0.2325, 0, 0.7095], ["Pt", "2a", 0, 0, 0], ["W", "2d", 0, 0.5, 0.5], ["O", "4i", 0.3296, 0, 0.1918], ["O", "8j", 0.0869, 0.2464, 0.3248]], "relaxed_in": null, "starting_structure": "a calculated one from the Alexandria database"}, "notes_on_the_results": {"notes": ["The electrons settled in another state when the bands were calculated."]}, "run_times": {"relaxation_and_ground_state": ["The learned potential PET-MAD, first guess at the structure, which DFT may not use (10 atoms): 15 s on 4 vCPUs (AMD EPYC).", "r²SCAN+U single point, 13 runs: from 32 s (10 atoms, 147 k-points, light settings) to 18 min (20 atoms, 24 k-points, spin-polarised, light settings) on 4 vCPUs (Intel Xeon), summing to 48 min.", "r²SCAN+U single point, 14 runs (spin-polarised): from 37 s to 12 min (both of those: 20 atoms, 72 k-points, light settings) on 16 vCPUs (Intel Xeon), summing to 72 min.", "r²SCAN+U single point (20 atoms, 400 k-points, spin-polarised): 18 min on 32 vCPUs (Intel Xeon).", "r²SCAN+U search for the lowest filling of the orbitals, 2 runs (spin-polarised, light settings): 2.9 min (10 atoms, 24 k-points) and 19 min (20 atoms, 15 k-points) on 4 vCPUs (Intel Xeon).", "r²SCAN+U relaxation, 4 runs (spin-polarised): from 2.3 min (10 atoms, 300 k-points, 5 steps) to 20 min (20 atoms, 400 k-points, 5 steps) on 16 vCPUs (Intel Xeon), summing to 39 min.", "r²SCAN+U relaxation, 2 runs (20 atoms, 192 k-points, spin-polarised): 39 min (6 steps) and 64 min (13 steps) on 32 vCPUs (Intel Xeon).", "r²SCAN+U relaxation, with its SCF unconverged, 2 runs (20 atoms, 192 k-points, spin-polarised): 10 to 16 min each on 16 vCPUs (Intel Xeon).", "r²SCAN+U single point, with its SCF unconverged (20 atoms, 400 k-points, spin-polarised): 9.0 min on 16 vCPUs (Intel Xeon).", "r²SCAN+U single point with band energies, with its SCF unconverged, 2 runs (20 atoms, 400 k-points, bands at 242 k-points, spin-polarised): 15 min each on 16 vCPUs (Intel Xeon).", "r²SCAN+U single point with band energies, 2 runs (20 atoms, 400 k-points, bands at 242 k-points, spin-polarised): 20 to 21 min each on 32 vCPUs (Intel Xeon).", "r²SCAN+U single point with band energies (20 atoms, 400 k-points, bands at 242 k-points, spin-polarised): 22 min on 16 vCPUs (Intel Xeon).", "Together these used 144 vCPU-hours."]}}